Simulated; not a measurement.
{"formula": "AgBi2RuO8", "space_group": "Cmmm", "property": "Mössbauer parameters", "of": {"nucleus": "99Ru"}, "method": {"name": "r²SCAN", "program": "dft", "known_error": "In our tests its isomer shifts missed 11 measured ones by 0.06 mm/s on average, of a range of 1.9."}, "notes": ["The parameters are for atoms at rest. Velocities are for the γ ray of 89.4 keV. The coupling is eQVzz, for the excited level's tabulated quadrupole moment Q of +231 mb (Stone, IAEA, INDC(NDS)-0833, 2021).", "The hyperfine field rests on the calculated magnetic order, leaves out its orbital and dipolar parts, which can be as large, and isn't given as a value. In our tests on two oxides, with parallel spins, it was 0.9 and 2.9 times the measured one.", "The isomer shift is against Ru metal, from the density at the nucleus by a straight line that is fitted to the measured shifts of 11 sites. Four of those are complex ions, which we calculated in salts of our own choice. We haven't compared this nucleus's calculated couplings with measured ones.", "Spin–orbit coupling is left out, which can move the gradients at and beside Bi. In our tests it moved some heavy elements' by next to nothing, and Bi's in Bi₂Se₃ by over half.", "The gradients are those of the magnetic state, whose order, uneven filling of the orbitals or slight distortion can give a site a gradient or an asymmetry that the structure's symmetry forbids.", "The gradient at Ru depends on how its open d shell is filled, which spin–orbit coupling, left out here, can change. In our tests on four salts of Fe with nearly degenerate d orbitals, the splittings were mostly 1.6 to 3 times too large.", "The remaining notes are on the crystal's structure and ground state.", "Without a U, r²SCAN can turn an insulating oxide or halide with moments into a metal.", "The magnetic orders were compared without spin–orbit coupling, which is strong on Ru, and can change which is lowest.", "r²SCAN can give a metal moments that are too large, or that the real one lacks, and can choose the wrong order."], "values": {"sites": {"Ru": {"isomer_shift_mm_per_s": -0.02, "quadrupole_coupling_mm_per_s": -0.38, "Vzz_1e21_V_per_m2": -4.89, "asymmetry": 0.78, "Vzz_axis": "along c", "contact_hyperfine_field_T": null}}}, "structure": {"cell": {"a": 6.719, "b": 6.762, "c": 6.888}, "sites": [["Ag", "2a", 0, 0, 0], ["Bi", "4l", 0, 0.5, 0.2529], ["Ru", "2d", 0, 0, 0.5], ["O", "4g", 0.3041, 0, 0], ["O", "4h", 0.2912, 0, 0.5], ["O", "8n", 0, 0.1844, 0.2838]], "relaxed_in": "r²SCAN", "starting_structure": "a calculated one from the Alexandria database"}, "ground_state": {"method": "r²SCAN", "program": "dft", "energy_above_hull_meV_per_atom": 80, "magnetic_order": "antiferromagnetic"}, "notes_on_the_results": {"notes": ["At Ru the calculation gives a contact hyperfine field of size 38.3 T.", "By Löwdin's projections, Ru's d orbitals hold 5.98 electrons, and dxy + dx²−y² − (dxz + dyz)/2 − dz² is −0.02, with z along the axis of Vzz. These counts move charge from anions to cations, so they compare only between sites with like neighbours, and to about 0.03 electron. A positive imbalance makes Vzz more positive, but uneven p orbitals, which aren't counted, often outweigh it.", "The remaining notes are on the crystal's structure and ground state.", "The crystal's relaxation began in space group P2/m with 12 atoms in the primitive cell, and ended within 0.03 Å of the higher symmetry of space group Cmmm."]}, "run_times": {"this_property": ["r²SCAN single point with electric field gradients, 2 runs (24 atoms, spin-polarised): 91 s (288 k-points) and 2.5 min (588 k-points) on 16 vCPUs (AMD EPYC).", "r²SCAN single point (24 atoms, 288 k-points, spin-polarised): 1.8 min on 16 vCPUs (AMD EPYC).", "Together these used 93 vCPU-minutes."]}}